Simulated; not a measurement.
{"formula": "SiO2", "space_group": "Ima2", "property": "band gap", "method": {"name": "HSE06, without phonons or spin–orbit coupling, but for the values that name the coupling", "program": "dft"}, "notes": ["Coordinates of k are in the reciprocal axes of the conventional cell."], "caution": "The crystal's structure or ground state is in some doubt; see the notes after the results.", "values": {"band_gap_eV": 7.45, "gap_type": "indirect", "valence_top_at": "zone-boundary point k = (0, 0.5, 0.5)", "conduction_bottom_at": "Γ", "least_direct_gap_eV": 7.7, "least_direct_gap_at": "Γ", "band_gap_with_spin_orbit_eV": 7.45}, "measured": ["Measured on SiO2 (phase not stated): band gap 9.0 eV (indirect).", "Measured on SiO2 (amorphous, fused silica): band gap 9.0 eV (298 K).", "Measured on SiO2 (P42/mnm): optical gap 8.75 eV (single crystal, 290 K, optical absorption threshold)."], "structure": {"cell": {"a": 9.828, "b": 8.548, "c": 5.101}, "sites": [["Si", "8c", 0.0918, 0.1503, 0], ["O", "4a", 0, 0, 0.0624], ["O", "4b", 0.25, 0.1011, 0.0232], ["O", "8c", 0.0583, 0.213, 0.7089]], "relaxed_in": "r²SCAN", "starting_structure": "a calculated one from the Alexandria database"}, "ground_state": {"method": "r²SCAN", "program": "dft", "energy_above_hull_meV_per_atom": 17, "band_gap_eV": 6.45, "magnetic_order": "none"}, "notes_on_the_results": {"notes": ["Spin–orbit coupling doesn't change the gap in r²SCAN on this structure, and so is taken not to change HSE06's.", "The remaining notes are on the crystal's structure and ground state.", "The crystal lies 17 meV per atom above another structure of this formula, a measured one (COD 9005017) in space group P3_221."], "on_the_method": {"known_error": "In our tests on 19 crystals other than halides to which it gave over 6 eV, HSE06 missed the measured gap, mostly an edge of absorption, by 0.65 eV on average, and was usually too narrow."}}, "run_times": {"this_property": ["HSE06 single point with band energies (12 atoms, 32 k-points, bands at 1 k-point): 10 s on 16 vCPUs (Intel Xeon).", "r²SCAN+SOC single point with band energies (12 atoms, 45 k-points, with a search for the band edges over many further k-points): 17 s on 16 vCPUs (Intel Xeon).", "Together these used 7.2 vCPU-minutes.", "Of these, the runs added for a study of the band edges with spin–orbit coupling (methods run: r²SCAN+SOC) used 4.5 vCPU-minutes.", "A calculation may also rest on runs that weren't added for it."]}}